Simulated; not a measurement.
{"series": "Permittivity and gap: perovskite AZrO₃, as a (110) film at +2% biaxial strain", "what_changes": "A", "about": "These values are gathered from the members' own records, and the series may have further members that aren't given here. A pair of members is compared in the methods that have both. The methods disagree on it if two put it in opposite orders, each by more than any stated margin, and it's otherwise too close to tell if one is within that margin. Signs are counted likewise. A percentage is null where the mean size is within the margin. Agreement between methods doesn't show that they're right.", "quantities": [{"quantity": "1000 over the static permittivity normal to the film", "methods_and_checks": ["DFT in VASP at 0 K, in small ordered cells, from structures that the learned potential PET-MAD proposed. Each functional has its own relaxations. A ferroelectric cell's permittivity is that of one frozen domain. So a dopant or strain that makes it more polar can lower it here, and yet raise it at room temperature, by bringing the Curie point nearer. No such permittivity has a check against measurements. Of the checks against measurements that bear on such cells, r²SCAN+rVV10 passed 2 and missed 1, as the members' records say."], "members": [{"member": "Ba", "r²SCAN+rVV10": 22.1, "PBEsol": 19.2, "LDA": 22.0}, {"member": "Ca", "r²SCAN+rVV10": 33.5, "PBEsol": 30.8, "LDA": 34.5}, {"member": "Sr", "r²SCAN+rVV10": 29.7, "PBEsol": 27.0, "LDA": 30.3}], "agreement": {"margin": 0.5, "all methods": {"on_each_member's_sign": {"agree": 3, "disagree": 0}, "on_each_pair's_order": {"agree": 3, "disagree": 0}}, "PBEsol against r²SCAN+rVV10": {"on_each_member's_sign": {"agree": 3, "disagree": 0}, "on_each_pair's_order": {"agree": 3, "disagree": 0}, "mean_difference": -2.77, "mean_absolute_difference_as_percent_of_the_mean_size": 9.7, "mean_absolute_difference_in_changes_between_members_as_percent_of_their_mean_size": 1.8}, "LDA against r²SCAN+rVV10": {"on_each_member's_sign": {"agree": 3, "disagree": 0}, "on_each_pair's_order": {"agree": 3, "disagree": 0}, "mean_difference": 0.5, "mean_absolute_difference_as_percent_of_the_mean_size": 2.0, "mean_absolute_difference_in_changes_between_members_as_percent_of_their_mean_size": 9.6}}}, {"quantity": "1000 over the mean static permittivity", "methods_and_checks": ["DFT in VASP at 0 K, in small ordered cells, from structures that the learned potential PET-MAD proposed. Each functional has its own relaxations. A ferroelectric cell's permittivity is that of one frozen domain. So a dopant or strain that makes it more polar can lower it here, and yet raise it at room temperature, by bringing the Curie point nearer. No such permittivity has a check against measurements. Of the checks against measurements that bear on such cells, r²SCAN+rVV10 passed 2 and missed 1, as the members' records say."], "members": [{"member": "Ba", "r²SCAN+rVV10": 15.2, "PBEsol": 13.2, "LDA": 16.6}, {"member": "Ca", "r²SCAN+rVV10": 21.7, "PBEsol": 18.6, "LDA": 21.9}, {"member": "Sr", "r²SCAN+rVV10": 24.3, "PBEsol": 21.6, "LDA": 25.4}], "agreement": {"margin": 0.4, "all methods": {"on_each_member's_sign": {"agree": 3, "disagree": 0}, "on_each_pair's_order": {"agree": 3, "disagree": 0}}, "PBEsol against r²SCAN+rVV10": {"on_each_member's_sign": {"agree": 3, "disagree": 0}, "on_each_pair's_order": {"agree": 3, "disagree": 0}, "mean_difference": -2.6, "mean_absolute_difference_as_percent_of_the_mean_size": 12.7, "mean_absolute_difference_in_changes_between_members_as_percent_of_their_mean_size": 12.1}, "LDA against r²SCAN+rVV10": {"on_each_member's_sign": {"agree": 3, "disagree": 0}, "on_each_pair's_order": {"agree": 3, "disagree": 0}, "mean_difference": 0.9, "mean_absolute_difference_as_percent_of_the_mean_size": 4.4, "mean_absolute_difference_in_changes_between_members_as_percent_of_their_mean_size": 13.2}}}, {"quantity": "the permittivity between fields of ±1 MV/cm normal to the film", "methods_and_checks": ["DFT in VASP at 0 K, in small ordered cells, from structures that the learned potential PET-MAD proposed. Each functional has its own relaxations. For such cells it has no check against measurements."], "members": [{"member": "Ba", "r²SCAN+rVV10": 45.0, "PBEsol": 52.1, "LDA": 45.3}, {"member": "Ca", "r²SCAN+rVV10": 29.9, "PBEsol": 32.5, "LDA": 29.3}, {"member": "Sr", "r²SCAN+rVV10": 33.6, "PBEsol": 37.1, "LDA": 33.6}], "agreement": {"margin": 1.3, "all methods": {"on_each_member's_sign": {"agree": 3, "disagree": 0}, "on_each_pair's_order": {"agree": 3, "disagree": 0}}, "PBEsol against r²SCAN+rVV10": {"on_each_member's_sign": {"agree": 3, "disagree": 0}, "on_each_pair's_order": {"agree": 3, "disagree": 0}, "mean_difference": 4.4, "mean_absolute_difference_as_percent_of_the_mean_size": 12.2, "mean_absolute_difference_in_changes_between_members_as_percent_of_their_mean_size": 29.8}, "LDA against r²SCAN+rVV10": {"on_each_member's_sign": {"agree": 3, "disagree": 0}, "on_each_pair's_order": {"agree": 3, "disagree": 0}, "mean_difference": -0.1, "mean_absolute_difference_as_percent_of_the_mean_size": 0.8, "mean_absolute_difference_in_changes_between_members_as_percent_of_their_mean_size": 6.0}}}, {"quantity": "the gap, in eV", "methods_and_checks": ["DFT in VASP at 0 K, in small ordered cells, from structures that the learned potential PET-MAD proposed. Each functional has its own relaxations, but for the hybrids and any G₀W₀, which are on the r²SCAN+rVV10 structures. Of the checks against measurements that bear on such cells, HSE06 passed 1 and missed none, as the members' records say."], "members": [{"member": "Ba", "r²SCAN+rVV10": 3.52, "PBEsol": 3.03, "LDA": 3.06, "HSE06": 4.52, "dielectric-dependent hybrid": 4.83}, {"member": "Ca", "r²SCAN+rVV10": 4.62, "PBEsol": 4.07, "LDA": 4.1, "HSE06": 5.72, "dielectric-dependent hybrid": 6.12}, {"member": "Sr", "r²SCAN+rVV10": 4.14, "PBEsol": 3.61, "LDA": 3.64, "HSE06": 5.19, "dielectric-dependent hybrid": 5.61}], "agreement": {"margin": 0.02, "all methods": {"on_each_member's_sign": {"agree": 3, "disagree": 0}, "on_each_pair's_order": {"agree": 3, "disagree": 0}}, "PBEsol against r²SCAN+rVV10": {"on_each_member's_sign": {"agree": 3, "disagree": 0}, "on_each_pair's_order": {"agree": 3, "disagree": 0}, "mean_difference": -0.523, "mean_absolute_difference_as_percent_of_the_mean_size": 12.8, "mean_absolute_difference_in_changes_between_members_as_percent_of_their_mean_size": 5.5}, "LDA against r²SCAN+rVV10": {"on_each_member's_sign": {"agree": 3, "disagree": 0}, "on_each_pair's_order": {"agree": 3, "disagree": 0}, "mean_difference": -0.493, "mean_absolute_difference_as_percent_of_the_mean_size": 12.1, "mean_absolute_difference_in_changes_between_members_as_percent_of_their_mean_size": 5.5}, "HSE06 against r²SCAN+rVV10": {"on_each_member's_sign": {"agree": 3, "disagree": 0}, "on_each_pair's_order": {"agree": 3, "disagree": 0}, "mean_difference": 1.05, "mean_absolute_difference_as_percent_of_the_mean_size": 25.7, "mean_absolute_difference_in_changes_between_members_as_percent_of_their_mean_size": 9.1}, "dielectric-dependent hybrid against r²SCAN+rVV10": {"on_each_member's_sign": {"agree": 3, "disagree": 0}, "on_each_pair's_order": {"agree": 3, "disagree": 0}, "mean_difference": 1.43, "mean_absolute_difference_as_percent_of_the_mean_size": 34.9, "mean_absolute_difference_in_changes_between_members_as_percent_of_their_mean_size": 17.3}}}]}